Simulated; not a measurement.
{"formula": "Tl2MgNpSe4", "space_group": "P2/m", "property": "band gap", "method": {"name": "HSE06, without phonons or spin–orbit coupling", "program": "dft", "known_error": "We have no test on such magnets, and in our tests on four magnetic dioxides of actinides HSE06 missed the measured gap by 0.3 eV on average."}, "notes": ["Whether the gap is direct is judged in the zone of the magnetic cell, which is twice as large as the crystal's primitive cell and folds its bands.", "Spin–orbit coupling, which is left out, splits a partly filled f shell, and may change this gap markedly.", "The remaining notes are on the crystal's structure and ground state.", "A partly filled 5f shell has several states in r²SCAN, and a calculation can end in one that is up to 0.1 eV per atom above the lowest, with another gap and another ranking of the magnetic orders.", "The ground state's moments on neptunium are the spins alone, without the orbital moments that spin–orbit coupling brings. The real moments on neptunium, and their order, may be quite different, or they may vanish.", "r²SCAN puts the filled 5f levels of neptunium too high and the empty ones too low, so the real gap may be much wider than r²SCAN's.", "r²SCAN+rVV10 can choose the wrong magnetic order, or give one to a crystal that really has none."], "values": {"band_gap_eV": 1.31, "gap_type": "indirect", "least_direct_gap_eV": 1.62, "band_gap_with_spin_orbit_eV": null}, "structure": {"cell": {"a": 6.928, "b": 4.116, "c": 8.049, "beta": 107.12}, "sites": [["Tl", "1a", 0, 0, 0], ["Tl", "1e", 0.5, 0.5, 0], ["Mg", "1f", 0, 0.5, 0.5], ["Np", "1g", 0.5, 0, 0.5], ["Se", "2m", 0.23, 0, 0.6969], ["Se", "2n", 0.261, 0.5, 0.2942]], "relaxed_in": "r²SCAN+rVV10", "starting_structure": "a calculated one from the Alexandria database"}, "ground_state": {"method": "r²SCAN+rVV10", "program": "dft", "energy_above_hull_meV_per_atom": 19, "band_gap_eV": 0.79, "band_gap_with_spin_orbit_eV": 0.72, "magnetic_order": "antiferromagnetic"}, "notes_on_the_results": {"notes": ["HSE06 with spin–orbit coupling isn't set up here for magnets. The change that the coupling makes in r²SCAN+rVV10 would leave a gap of 1.24 eV, but what it does to this partly filled shell there needn't hold in HSE06."]}, "run_times": {"this_property": ["HSE06 single point with band energies (16 atoms, 3×3×3 k-mesh, bands at 7 k-points, spin-polarised): 15 min on 16 vCPUs (Intel Xeon).", "HSE06 single point with band energies (16 atoms, 3×3×3 k-mesh, bands at 7 k-points, spin-polarised): 15 min on 32 vCPUs (Intel Xeon).", "PBEsol+U single point, 3 runs (16 atoms, 9 k-points, spin-polarised): 46 s to 3.2 min each on 4 vCPUs (Intel Xeon), summing to 5.2 min.", "PBEsol+U search for the lowest filling of the orbitals (16 atoms, 9 k-points, spin-polarised, light settings): 5.4 min on 4 vCPUs (Intel Xeon).", "Together these used 13 vCPU-hours."]}}